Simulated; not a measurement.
{"step": "CHCHCHCHCH* → CHCHCCHCH* + H*", "face": "C49-TiSi₂(021)", "about": "Part of a network of reactions for the thermal atomic layer deposition of TiSi2 on itself. The slab was cut from the crystal at rev-vdW-DF2's lattice (a = 3.537, b = 13.585, c = 3.572 Å), and is 8.6 Å thick, with its lowest 56% of atoms held and Si outermost. In rev-vdW-DF2 it had the lowest surface energy, by only 0.1%, of 34 endings of 9 low-index faces that aren't polar, each in its smallest cell, at chemical potentials midway between those of the film's equilibria with its two neighbouring solids. In rev-vdW-DF2's tests of this slab with Cl, CO and an adatom, a finer k-mesh than the energies' moved an energy of adsorption by up to 0.010 eV (0.7%), a wider cell (where the site was the same) by 0.01 eV (0.8%), and more held layers by 0.04 eV (3.3%), where the percentages are of those energies' mean size. By rev-vdW-DF2's static energies this ending would take up more Si even at the film's Si-poor limit, so a lone fragment here binds to a face that would probably be partly covered. The solid TiSi2 of a cycle's reactions is the usual form, against which this one's static energy is -0.015 eV an atom in rev-vdW-DF2. The film is taken to be this form of the crystal, though it may grow in another, or be amorphous.", "method": "Plane-wave PAW DFT in our DFT code. rev-vdW-DF2 made the structures and vibrations, from starts that learned potentials proposed, and r²SCAN+rVV10, optB88-vdW and RPBE are single points on those structures. optB88-vdW is close kin to rev-vdW-DF2, so their agreement shows little, and RPBE has no dispersion, so it binds large fragments too weakly. A star marks what is adsorbed. Each fragment is alone in its cell on a clean face, where a film that grows is crowded and rough. Energies are electronic, with no zero-point energy unless they say so. The slab is Ti30Si60, with its lowest 50 atoms held, in a cell of 1.36 nm² by 25 Å, with a dipole correction. Its k-mesh is 2×2 shifted for structures and 3×3 for energies, which are extrapolated from a Gaussian smearing of 0.2 eV. Each energy had a search for lower electronic states. rev-vdW-DF2's also tested for a magnet, and the other methods have spin only where it found one. Wavenumbers are with the slab held still, so by the reduced mass the stretch of a bond to one of its atoms is too low, by up to about half where that atom is much the lighter. Reactants and products are each at their lowest found, and apart, from runs that aren't among those timed here. Atoms count as bonded within 1.22 times the sum of their covalent radii plus 0.1 Å, and hollows of different stacking aren't told apart.", "search": "The learned potential PET-MAD began 18 scans and 40 guesses with the bonds half made, and refined the lowest, which it also tried at 24 other places. Another learned potential climbed from 32 copies of the lowest tops. DFT tried 1 of the lowest paths, and a lower one may exist. Moves between sites and conformers are taken to be faster than the step. One calculator jumped between all these structures, which is the likely cause of any warning on its trajectory's energy.", "known_errors": ["Against 15 barriers of small molecules on Ru, Rh, Ir and NiAl, derived from measurements (three are those of functionals that match molecular beams, one of them RPBE), the mean absolute error was 0.41 eV (46% of the mean size) in rev-vdW-DF2, 0.50 (55%) in r²SCAN+rVV10, 0.35 (39%) in optB88-vdW and 0.16 (18%) in RPBE. On average rev-vdW-DF2 put the 7 from the gas 0.56 eV (77%) too low, the 5 splittings on the surface 0.29 eV (31%) too low and the 3 recombinations 0.28 eV (22%) too high. In rev-vdW-DF2, 29 differences between them of over 0.2 eV (0.87 on average) were 58% off, and 86% had the right sign. So rev-vdW-DF2 missed our pass mark (0.2 eV and 25%, with differences under 50% off and 85% right in sign). RPBE met it. Trends between faces are barely tested. No measured case had a halogen, a precursor or a large ligand, or was on Mo or a silicide.", "A random 162 steps were searched again on PET-MAD alone, about three times as hard and from another seed. In rev-vdW-DF2 its top was over 0.1 eV lower (about 14% of a typical barrier) in 24, and that much higher in 11. Only 10 of the lower ones were converged saddles that lead to the products, and those were at most 0.5 eV lower.", "As a test of the program alone, VASP made r²SCAN+rVV10 single points on the same structures for 1099 steps of smaller fragments without spin. Its barriers differed from our DFT code's by a mean 0.004 eV (0.6% of their mean size), and by at most 0.03."], "outcome": "The top is a saddle that was converged on DFT's forces, with a negative curvature along its mode. DFT relaxations from its two sides gave the structures before and after it. Those could stop at 0.05 eV/Å, so either may be a shelf and no true minimum.", "top_above_the_reactants_eV": {"rev-vdW-DF2": 0.25, "r²SCAN+rVV10": 0.2, "optB88-vdW": 0.3, "RPBE": 0.38, "range": "0.18 eV, 64% of their mean size (0.10 eV without RPBE)"}, "reaction_energy_eV": {"rev-vdW-DF2": -0.9, "r²SCAN+rVV10": -1.05, "optB88-vdW": -0.9, "RPBE": -0.84, "range": "0.21 eV, 23% of their mean size (0.15 eV without RPBE)", "signs": "agree"}, "rates": {"about": "By transition-state theory, at kT/h over the highest in free energy of the top and the two sides, with no tunnelling, diffusion or count of equivalent paths. Where two fragments meet, a constant is per site, and is to be multiplied by both coverages. The adsorbate's atoms vibrate harmonically on a rigid slab, with imaginary modes and those under 50 cm⁻¹ raised to that, which understates the entropy of what is loosely bound.", "°C": [200, 300, 400], "forward": {"rev-vdW-DF2_zero_point_change_to_the_top_eV": -0.17, "rev-vdW-DF2_prefactor_over_the_top_at_300_°C_per_s": "5.5e+12", "log10_rate_constant_per_s": {"rev-vdW-DF2": [11.8, 12.0, 12.1], "r²SCAN+rVV10": [12.3, 12.5, 12.5], "optB88-vdW": [11.2, 11.5, 11.8], "RPBE": [10.4, 10.9, 11.2], "range": [1.9, 1.6, 1.3], "range_without_RPBE": [1.1, 1.0, 0.7]}}, "backward": {"rev-vdW-DF2_zero_point_change_to_the_top_eV": -0.03, "rev-vdW-DF2_prefactor_over_the_top_at_300_°C_per_s": "7.0e+12", "log10_rate_constant_per_s": {"rev-vdW-DF2": [0.8, 2.9, 4.4], "r²SCAN+rVV10": [-0.2, 2.1, 3.7], "optB88-vdW": [0.2, 2.5, 4.0], "RPBE": [0.1, 2.3, 3.9], "range": [1.0, 0.8, 0.7], "range_without_RPBE": [1.0, 0.8, 0.7]}}}, "in_rev-vdW-DF2": {"apart": {"CHCHCHCHCH*": "C to 1 Si and 1 Ti (×2); C to 1 Ti (×2)", "CHCHCCHCH*": "C to 1 Si and 1 Ti (×3); C to 1 Ti (×2)", "H*": "H to 1 Si"}, "along_the_path": {"before": {"eV_against_the_top_on_the_structures_mesh": -0.16, "parting_C5–H6_Å": 1.19, "bonded": "C to 1 Si and 1 Ti (×2); C to 1 Ti (×2); C to 1 Si and 2 Ti; H to 2 Ti"}, "top": {"eV_against_the_top_on_the_structures_mesh": 0.0, "parting_C5–H6_Å": 1.64, "bonded": "C to 1 Si and 1 Ti (×2); C to 1 Ti (×2); C to 1 Si and 2 Ti; H to 1 Si and 2 Ti"}, "after": {"eV_against_the_top_on_the_structures_mesh": -0.01, "parting_C5–H6_Å": 1.91, "bonded": "C to 1 Si and 1 Ti (×2); C to 1 Ti (×2); C to 1 Si and 2 Ti; H to 1 Si and 2 Ti"}}, "at_the_top": {"bonds_to_the_slab_Å": {"C1–Si(s)": [1.86], "C1–Ti(s)": [2.45], "C3–Ti(s)": [2.35], "C5–Si(s)": [1.91], "C5–Ti(s)": [2.5, 2.5], "H6–Si(s)": [1.78], "H6–Ti(s)": [1.94, 1.94], "C7–Ti(s)": [2.35], "C9–Si(s)": [1.86], "C9–Ti(s)": [2.45]}, "own_bonds_Å": {"C1–C3": 1.38, "C3–C5": 1.48, "C5–C7": 1.48, "C7–C9": 1.38}, "bader_charge_e": -2.91, "bader_charges_e": {"C1": -0.83, "C3": -0.12, "C5": -0.83, "C7": -0.12, "C9": -0.83}, "work_function_eV": {"clean": 4.95, "with_it": 4.49}, "d_band_centre_of_the_bonded_atoms_when_clean_eV": 1.01, "largest_move_of_a_slab_atom_Å": 0.36, "wavenumbers_cm-1": "419i 165 253 264 340 400 408 476 493 547 596 715 727 830 884 889 917 978 1060 1179 1217 1289 1300 1317 1391 1418 2978 2980 2998 2999", "structure_Å": "C1 0.00 0.00 0.94; H2 0.68 -0.71 1.42; C3 0.26 1.32 1.27; H4 1.07 1.50 1.99; C5 -0.39 2.55 0.77; H6 -1.01 1.83 -0.57; C7 -1.70 3.02 1.27; H8 -1.63 3.85 1.99; C9 -2.96 2.57 0.94; H10 -3.77 3.15 1.42; Ti(s) 0.78 1.24 -1.02; Si(s) -1.00 -0.85 -0.38; Ti(s) -1.84 3.52 -1.02; Si(s) 0.80 3.91 0.13; Si(s) -1.76 0.96 -1.93; Si(s) -3.67 1.46 -0.38"}}, "run_times": ["a search for a fragment's poses with the learned potential PET-MAD (100 atoms): 543 s on 16 vCPUs (Intel Xeon).", "a search for a step's saddles with the learned potential PET-MAD (100 atoms): 1,083 s on 16 vCPUs (AMD EPYC).", "rev-vdW-DF2 search for a saddle and its ends in our DFT code, with the learned potential PET-MAD choosing the steps (100 atoms): 394 s on 16 vCPUs (Intel Xeon).", "rev-vdW-DF2 relaxation of a slab in our DFT code (90 atoms): 52 s on 16 vCPUs (Intel Xeon).", "rev-vdW-DF2 single point on a slab in our DFT code, with a search for lower electronic states, 3 runs (90 to 100 atoms): 31 to 331 s each on 16 vCPUs (AMD EPYC, Intel Xeon).", "r²SCAN+rVV10 single point on a slab in our DFT code, with a search for lower electronic states, 2 runs (90 to 100 atoms): 119 to 133 s each on 16 vCPUs (AMD EPYC).", "optB88-vdW single point on a slab in our DFT code, with a search for lower electronic states, 2 runs (90 to 100 atoms): 33 to 114 s each on 16 vCPUs (AMD EPYC, Intel Xeon).", "RPBE single point on a slab in our DFT code, with a search for lower electronic states, 2 runs (90 to 100 atoms): 44 to 47 s each on 16 vCPUs (AMD EPYC).", "searches for saddles and their ends with a learned potential, and not DFT (100 atoms): 21 s on one shared H100.", "rev-vdW-DF2 force constants of an adsorbate by finite differences in our DFT code, 2 runs (100 atoms): 578 to 1,998 s each on 16 vCPUs (Intel Xeon)."]}